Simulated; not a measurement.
{"material": "amorphous SiO₂/largely crystalline HfO₂ with an oxide layer of 75% Rb and 25% Ge", "family": "dipole layers between amorphous silica and largely crystalline hafnia", "design": {"dopant": "Rb", "codopant": "Ge", "share": 25}, "added_cations_1e14_per_cm2": {"Ge": 1.81, "Rb": 5.44}, "method": "Learned potentials made this structure. NEP89 quenched the two films, and PET-MAD relaxed them, and then, with every mass set to 25 u, melted the middle of the stack at 5000 K, held it at 3200 K for 4.5 ps, cooled it to 1400 K in 9 ps and then to 100 K, and relaxed it. r²SCAN at 500 eV (PAW, Γ point, dipole correction) then relaxed it for up to 12 steps, towards 0.12 eV/Å. Atoms tagged 0 stayed where the potentials put them, and those tagged 2 moved as one body. The undoped stacks' and crystalline oxides' values were calculated beforehand in the DFT code, with the same PAW files. A threshold shift is the vacuum step of a blank, which is the same stack with a layer of HfO₂, less this stack's.", "check_against_measurements": "This method missed its check: for six elements, differences between mean shifts were 0.32 V off, where 0.25 was allowed and predicting no change gives 0.44. That supports a large change's direction, and not its size. The other quantities are unchecked. No measured shift was compared for Ge. No measured shift was compared for Rb.", "limits": "There is no silicon channel, gate metal or fixed charge, and the layer was put at the interface by hand. The potentials have no explicit long-range electrostatics. PET-MAD's energies favour large dipoles more than r²SCAN's do, so it probably exaggerates differences between layers. The slab's free faces can set its gap. The melt's height is fixed by an assumed volume for each oxide, which the added thickness mostly repeats.", "note": "This is one small glass. Its step scatters from glass to glass by 0.6 to 1.2 V, depending on the layer, so only the mean of many is a prediction. A state's shares are as the DFT code divides it among the atoms, and another division would give other shares.", "zero_of_the_shifts": "The blank only adds HfO₂ to HfO₂, which should shift nothing, yet its vacuum step lies 0.26 ± 0.05 V from that of the stack with no layer, for an unknown cause. So the zero of these shifts is unsure by about that much, and those from the blank were mostly more negative than the measured ones.", "threshold_shift_of_all_cells_V": {"mean": -1.638, "standard_error": 0.102, "cells": 123, "mean_from_the_stack_with_no_layer": -1.373}, "r2SCAN": {"vacuum_step_hafnia_less_silica_eV": -0.113, "slab_gap_eV": 2.728, "highest_filled_state_shares": {"O": 0.92, "Si": 0.0, "Hf": 0.06, "Rb": 0.02, "Ge": 0.0}, "lowest_empty_state_shares": {"O": 0.67, "Si": 0.26, "Hf": 0.01, "Rb": 0.04, "Ge": 0.02}, "threshold_shift_V": -1.48, "largest_force_left_eV_per_angstrom": 0.117, "dopants": {"Ge": {"effective_coordination_number": 3.93, "oxygen_bond_angstrom": 1.775, "share_of_its_oxygens_on_Si": 0.29, "share_of_its_oxygens_on_Hf": 0.43}, "Rb": {"effective_coordination_number": 5.31, "oxygen_bond_angstrom": 2.898, "share_of_its_oxygens_on_Si": 0.6, "share_of_its_oxygens_on_Hf": 0.5}}, "Si_O_Si_bridges": 43, "oxygens_on_one_Si": 10, "O_O_bonds": 0}, "structure_from_the_learned_potentials": {"cell_angstrom": [10.5, 10.5, 30.0], "elements": "O O O Si O O Si O O Si Si Si O O Si Si O Si O Si O Si Si Si O O Si O Si O O O Si Si O O Si O O Si O O Si O O O O O O O O O O Si O Si Si O O Si O O O O O O O O Si O O O O O O O Hf Hf Hf Hf Hf Hf O Hf O Hf O O O O Hf O Hf O O O Hf O O Hf O O O O O O Hf Hf O O O O Hf Hf O O O O O O O O O O Hf O O O O O Hf Hf Hf Hf O Hf O Hf O O O O O Hf O Rb Rb O Rb Ge Rb Rb O O Rb Ge O O O", "tags": "100100001000001110111101111100100010100001000010111100110001100001110101211222212111111212221122221122111111212121212111212221212211222212121221111111111111111", "positions_angstrom": [[0.28, 0.808, 12.479], [1.394, 6.51, 7.735], [8.62, 4.161, 5.478], [0.53, 7.139, 11.464], [8.257, 10.079, 9.017], [5.277, 7.773, 5.95], [3.845, 8.242, 6.517], [9.301, 0.424, 6.916], [3.601, 8.36, 11.93], [4.896, 7.31, 9.228], [1.675, 0.043, 9.103], [8.517, 4.153, 8.606], [9.757, 8.275, 7.649], [2.667, 0.768, 8.066], [7.28, 9.078, 10.147], [7.826, 1.736, 17.871], [7.401, 3.243, 18.215], [6.628, 7.547, 6.803], [4.146, 6.346, 10.246], [1.303, 10.191, 12.095], [4.244, 1.958, 10.368], [6.074, 6.002, 13.316], [4.367, 3.67, 6.52], [3.937, 9.449, 13.132], [7.391, 10.05, 11.422], [0.218, 7.047, 9.883], [8.314, 6.196, 11.105], [0.639, 8.657, 11.978], [2.022, 5.938, 6.352], [6.277, 7.185, 8.37], [9.712, 6.296, 11.991], [3.202, 4.806, 6.386], [3.911, 0.792, 7.056], [8.727, 9.536, 7.567], [6.328, 2.924, 10.043], [3.847, 7.892, 8.121], [6.541, 0.247, 12.628], [3.892, 2.138, 6.098], [4.679, 3.568, 8.11], [0.535, 7.675, 8.456], [0.061, 2.708, 6.646], [6.585, 1.847, 12.308], [7.195, 4.681, 6.148], [7.486, 8.92, 6.736], [1.434, 8.998, 8.699], [0.747, 5.16, 5.636], [5.672, 8.652, 10.024], [3.81, 9.864, 6.275], [8.07, 7.662, 10.43], [4.699, 2.866, 15.714], [4.956, 0.004, 12.422], [4.545, 3.358, 12.479], [7.202, 4.192, 7.686], [10.064, 4.243, 6.297], [7.064, 5.714, 12.023], [3.525, 6.789, 11.728], [5.148, 2.332, 9.038], [7.341, 6.294, 6.087], [0.371, 0.977, 8.902], [5.41, 2.527, 11.431], [2.053, 0.053, 10.659], [2.702, 7.331, 5.763], [9.688, 4.899, 7.749], [8.979, 2.593, 8.722], [5.714, 4.137, 5.67], [1.946, 6.328, 11.764], [4.52, 6.126, 12.786], [8.457, 4.962, 10.011], [9.943, 1.676, 7.771], [4.591, 8.939, 14.463], [5.21, 1.019, 8.052], [2.456, 10.136, 13.269], [9.976, 0.759, 24.522], [2.858, 1.822, 17.598], [1.26, 9.844, 18.797], [1.227, 3.152, 22.506], [2.979, 4.569, 22.988], [1.227, 1.907, 24.094], [8.233, 7.151, 24.097], [0.092, 5.703, 19.13], [6.479, 4.57, 22.987], [8.052, 4.303, 19.801], [0.002, 1.702, 19.972], [8.334, 8.03, 20.43], [9.972, 9.571, 20.844], [3.12, 0.406, 19.066], [4.311, 9.303, 18.741], [8.238, 8.401, 22.515], [9.966, 4.389, 20.725], [1.228, 5.68, 22.707], [9.98, 9.816, 23.0], [1.23, 8.401, 22.514], [1.265, 3.018, 20.474], [7.862, 0.946, 19.345], [9.983, 8.448, 24.477], [2.978, 8.45, 24.47], [8.228, 1.904, 24.092], [2.976, 3.202, 24.462], [6.111, 8.676, 17.073], [6.86, 8.872, 15.24], [9.977, 3.2, 24.468], [4.728, 0.431, 22.704], [6.676, 7.199, 14.137], [8.61, 8.534, 15.735], [7.717, 6.237, 19.884], [1.59, 6.95, 18.6], [4.53, 8.123, 20.386], [3.233, 5.525, 19.126], [4.73, 5.684, 22.699], [4.55, 3.772, 18.687], [6.476, 3.201, 24.458], [3.145, 4.317, 20.853], [2.976, 9.818, 22.996], [6.389, 9.963, 18.525], [2.983, 6.007, 24.516], [6.367, 4.021, 20.852], [8.23, 0.428, 22.708], [9.206, 5.017, 18.06], [8.4, 9.04, 18.736], [2.868, 1.799, 20.498], [2.978, 0.761, 24.518], [10.202, 7.116, 20.501], [1.226, 0.429, 22.709], [4.726, 3.157, 22.504], [6.478, 9.818, 22.996], [5.101, 1.075, 19.483], [6.48, 6.007, 24.515], [6.44, 9.028, 20.603], [8.234, 3.152, 22.506], [8.231, 5.68, 22.704], [9.79, 0.153, 19.03], [4.758, 2.81, 20.421], [4.727, 1.907, 24.088], [4.731, 7.154, 24.094], [9.979, 6.006, 24.52], [9.98, 4.567, 22.992], [6.756, 0.832, 17.068], [1.23, 7.152, 24.098], [2.849, 7.016, 20.708], [6.481, 8.449, 24.468], [2.966, 9.605, 20.865], [4.729, 8.406, 22.512], [6.476, 0.761, 24.516], [1.327, 8.35, 20.308], [2.664, 4.138, 14.264], [10.172, 10.429, 15.026], [1.904, 3.237, 11.756], [1.43, 4.242, 18.924], [9.014, 2.294, 11.435], [3.763, 3.279, 17.134], [0.556, 3.591, 16.144], [3.324, 7.772, 16.431], [4.86, 6.625, 19.137], [9.357, 1.407, 17.371], [6.843, 5.874, 16.908], [4.323, 3.842, 14.244], [7.224, 10.462, 14.017], [5.874, 4.742, 14.33], [3.111, 4.919, 17.069]]}, "structure_after_r2SCAN": {"cell_angstrom": [10.5, 10.5, 30.0], "elements": "O O O Si O O Si O O Si Si Si O O Si Si O Si O Si O Si Si Si O O Si O Si O O O Si Si O O Si O O Si O O Si O O O O O O O O O O Si O Si Si O O Si O O O O O O O O Si O O O O O O O Hf Hf Hf Hf Hf Hf O Hf O Hf O O O O Hf O Hf O O O Hf O O Hf O O O O O O Hf Hf O O O O Hf Hf O O O O O O O O O O Hf O O O O O Hf Hf Hf Hf O Hf O Hf O O O O O Hf O Rb Rb O Rb Ge Rb Rb O O Rb Ge O O O", "tags": "100100001000001110111101111100100010100001000010111100110001100001110101211222212111111212221122221122111111212121212111212221212211222212121221111111111111111", "positions_angstrom": [[0.269, 0.734, 12.528], [1.394, 6.51, 7.735], [8.62, 4.161, 5.478], [0.521, 7.092, 11.456], [8.257, 10.079, 9.017], [5.277, 7.773, 5.95], [3.845, 8.242, 6.517], [9.301, 0.424, 6.916], [3.608, 8.25, 12.024], [4.896, 7.31, 9.228], [1.675, 0.043, 9.103], [8.517, 4.153, 8.606], [9.757, 8.275, 7.649], [2.667, 0.768, 8.066], [7.274, 9.039, 10.164], [7.81, 0.802, 17.8], [7.364, 2.307, 18.127], [6.628, 7.547, 6.803], [4.134, 6.334, 10.218], [1.312, 10.148, 12.106], [4.244, 1.898, 10.351], [6.014, 5.867, 13.335], [4.367, 3.67, 6.52], [3.914, 9.337, 13.247], [7.408, 9.978, 11.446], [0.199, 7.044, 9.874], [8.282, 6.142, 11.145], [0.656, 8.606, 11.983], [2.022, 5.938, 6.352], [6.277, 7.185, 8.37], [9.702, 6.263, 11.994], [3.202, 4.806, 6.386], [3.911, 0.792, 7.056], [8.727, 9.536, 7.567], [6.331, 2.867, 10.063], [3.847, 7.892, 8.121], [6.56, 0.108, 12.702], [3.892, 2.138, 6.098], [4.679, 3.568, 8.11], [0.535, 7.675, 8.456], [0.061, 2.708, 6.646], [6.581, 1.704, 12.317], [7.195, 4.681, 6.148], [7.486, 8.92, 6.736], [1.434, 8.998, 8.699], [0.747, 5.16, 5.636], [5.657, 8.645, 10.023], [3.81, 9.864, 6.275], [8.021, 7.599, 10.451], [4.687, 2.337, 15.529], [4.98, -0.163, 12.523], [4.547, 3.189, 12.512], [7.202, 4.192, 7.686], [10.064, 4.243, 6.297], [7.071, 5.586, 12.075], [3.515, 6.701, 11.726], [5.148, 2.332, 9.038], [7.341, 6.294, 6.087], [0.371, 0.977, 8.902], [5.417, 2.403, 11.444], [2.037, 0.038, 10.663], [2.702, 7.331, 5.763], [9.688, 4.899, 7.749], [8.979, 2.593, 8.722], [5.714, 4.137, 5.67], [1.926, 6.261, 11.729], [4.486, 5.931, 12.724], [8.45, 4.936, 10.017], [9.943, 1.676, 7.771], [4.436, 8.824, 14.63], [5.21, 1.019, 8.052], [2.46, 10.091, 13.267], [9.898, -0.306, 24.512], [3.004, 0.841, 17.432], [1.204, 8.88, 18.752], [1.149, 2.087, 22.496], [2.901, 3.504, 22.977], [1.149, 0.842, 24.084], [8.154, 6.086, 24.087], [0.057, 4.693, 19.128], [6.401, 3.505, 22.977], [7.949, 3.348, 19.74], [-0.067, 0.661, 19.966], [8.277, 7.039, 20.43], [9.906, 8.558, 20.806], [3.058, -0.568, 18.962], [4.247, 8.324, 18.743], [8.16, 7.336, 22.505], [9.86, 3.367, 20.688], [1.15, 4.615, 22.697], [9.901, 8.75, 22.99], [1.152, 7.336, 22.504], [1.162, 2.001, 20.46], [7.801, 0.013, 19.27], [9.904, 7.382, 24.466], [2.9, 7.384, 24.46], [8.15, 0.839, 24.082], [2.898, 2.137, 24.452], [6.038, 7.888, 17.052], [6.824, 8.71, 15.388], [9.899, 2.135, 24.457], [4.649, -0.634, 22.693], [6.526, 7.134, 14.092], [8.551, 8.181, 15.75], [7.609, 5.274, 19.873], [1.528, 5.97, 18.584], [4.454, 7.135, 20.376], [3.184, 4.547, 19.123], [4.652, 4.619, 22.689], [4.524, 2.811, 18.667], [6.398, 2.136, 24.448], [3.082, 3.296, 20.841], [2.898, 8.752, 22.986], [6.319, 9.04, 18.589], [2.905, 4.942, 24.505], [6.307, 2.998, 20.829], [8.152, -0.638, 22.698], [9.17, 4.118, 18.018], [8.302, 8.071, 18.748], [2.774, 0.803, 20.371], [2.9, -0.304, 24.508], [10.131, 6.11, 20.482], [1.148, -0.636, 22.699], [4.647, 2.092, 22.494], [6.4, 8.753, 22.986], [5.04, 0.106, 19.451], [6.402, 4.942, 24.504], [6.365, 8.061, 20.613], [8.156, 2.087, 22.496], [8.152, 4.615, 22.693], [9.736, -0.853, 18.965], [4.668, 1.828, 20.402], [4.648, 0.842, 24.078], [4.653, 6.088, 24.084], [9.901, 4.94, 24.51], [9.902, 3.502, 22.982], [6.731, -0.107, 16.984], [1.152, 6.087, 24.088], [2.782, 6.005, 20.692], [6.403, 7.384, 24.457], [2.886, 8.596, 20.841], [4.651, 7.341, 22.501], [6.398, -0.304, 24.506], [1.261, 7.353, 20.277], [2.694, 4.037, 14.27], [10.348, 9.794, 14.971], [1.898, 3.11, 11.815], [1.378, 3.22, 18.91], [8.99, 2.139, 11.398], [3.802, 2.388, 17.07], [0.589, 2.949, 15.988], [3.502, 6.779, 16.23], [4.806, 5.654, 19.118], [9.349, 0.474, 17.35], [7.115, 5.428, 16.838], [4.319, 3.586, 14.287], [7.256, 10.278, 14.063], [5.804, 4.611, 14.38], [3.039, 3.981, 17.082]]}, "run_times": ["melt and quench of 2 cells with the learned potential PET-MAD, 64 runs (159 atoms): 2,054 to 6,371 s each on 4 vCPUs (AMD EPYC, Intel Xeon).", "r²SCAN relaxation, 125 runs (159 atoms): 105 to 773 s each on 16 vCPUs (AMD EPYC, Intel Xeon).", "HSE06 single point, 4 runs (159 atoms): 440 to 1,208 s each on 16 vCPUs (AMD EPYC, Intel Xeon)."]}